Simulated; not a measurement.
{"title": "H₂O breaking the Si–O back bond of (*O)₃Si(CH₃), on amorphous SiO₂ with 4.1 Si–CH₃ per nm², at site 1", "sort": "cleavage of a back bond", "process": "chemical etching, by neutral molecules or atoms in a vacuum, with no ions, light or solvent", "equation": "(*O)₃Si(CH₃) + H₂O(g) → (*O)₂Si(CH₃)(OH) + *OH", "notation": "A star marks an atom that is bound to the rest of the solid, a dot a dangling bond, and (g) one molecule or atom in the gas.", "surface": "amorphous SiO₂ with 4.1 Si–CH₃ per nm². The values are those of this slab's site 1 alone, and a glass's other sites can differ widely, even with the same formula.", "molecules": ["H₂O, water"], "series": [{"series": "A molecule breaks one of a surface atom's bonds (the proton's relay: none; the surface: amorphous SiO₂ with 4.1 Si–CH₃ per nm²; the site: 1; the bond: to *O (a back bond); the atom's end groups: (CH₃); the atom's bonds to the solid: 3)", "what_changes": "the etchant", "here": "H₂O"}, {"series": "A molecule breaks one of a surface atom's bonds (the etchant: H₂O; the proton's relay: none; the atom's end groups: (CH₃); the atom's bonds to the solid: 3; the kind of bond: one to the solid)", "what_changes": "the surface and its site", "here": "amorphous SiO₂ with 4.1 Si–CH₃ per nm²; site 1; (*O)₃Si(CH₃); bond to *O (a back bond)"}], "method": {"slab": "The slab was cut from a glass that the learned potential PET-MAD-S 1.6 quenched from the melt, and that r²SCAN+rVV10 relaxed to zero stress. Its lower part is held, and the cut bonds there are capped with H or OH. That potential chose which silanols to condense, and annealed the top, and r²SCAN+rVV10 then chose among several forms. CH₃ took the place of every silanol's OH, and one Si bears two. For this record DFT relaxed all but the 34 held atoms of the slab's 113 (Si₂₉C₆H₂₄O₅₄), in a periodic cell of 12.05 by 12.04 Å at 91° (1.45 nm²) that is 25 Å high. The cell's sides and the held atoms' places were set beforehand, with our DFT code, another plane-wave PAW code.", "dft": "Plane-wave PAW DFT in VASP 6.6.1, with a cutoff of 500 eV, the Γ point alone, Gaussian smearing of 0.01 eV and a dipole correction. Each gas is one molecule in a box, at the same cutoff. The PAW datasets are VASP's C_GW_new, H_GW, O_GW_new and Si, whose projectors are applied in real space on slabs. Structures were converged on r²SCAN+rVV10's own forces, to 0.03 eV/Å unless a doubt says otherwise, by our optimiser, in which a learned potential only chooses the next point. Each energy is then a single point from a fresh start, with its total moment held at a whole number. Where a closed shell on a slab had orbitals that polarise easily, or a narrow gap, a start with opposed moments was tried too, and a triplet if that won, if the gap was narrow or, in r²SCAN+rVV10, if one atom had filled and empty levels close together. A molecule with a small gap was tried at other total moments. Other methods began from r²SCAN+rVV10's moments, and on a slab kept an open shell's total. The lowest state is given, and that search can miss a lower one. The values in HSE06-D3(BJ), rev-vdW-DF2 and RPBE are such single points on r²SCAN+rVV10's structures, and not those methods' own minima or saddles. RPBE has no dispersion term, so can put a state that dispersion binds, as it does a large adsorbed molecule, far too high. Short launches in RPBE start each run, seed its spins, and print the charges of r²SCAN+rVV10's orbitals, which they then hold still. Their energies and forces, of which VASP can warn, aren't used. HSE06's exact exchange is on VASP's coarser grid (PRECFOCK = Fast), which by an estimate puts about 1% of such cases off by 0.02 to 0.05 eV, or over 10% of a small value.", "search": "Paths were searched with the potential PET-MAD (PET-MAD-S 1.6, learned from r²SCAN without spin), with D3(BJ) added. From 3 choices of reacting atoms it relaxed 112 poses with the bonds half made, tried to climb from 16 of them to saddles, and drove the bonds from 10 other starts, and found 25 paths, repeats included. 5 of the lowest paths were then tried in DFT. The record gives one that runs downhill from the gas if there is one, and otherwise the lowest, preferring those without side reactions. Each saddle has a negative curvature in DFT, and was followed down on both sides. A lower path, or another reaction altogether, may exist. Any barrier between the gas and the path's start wasn't searched for in DFT. Beside those counts, a second search from 40 new starts, with another learned potential, offered DFT two further paths. The lowest product was also sought by a second search, from new starts.", "clusters": "A value “on a cluster” is the slab's in HSE06-D3(BJ), plus the named method's less HSE06-D3(BJ)'s on CH10O4Si2, which is cut from each structure around the reacting atoms, with H on its 5 cut bonds. A gas is its own cluster. Those runs are PySCF's, all-electron and scalar-relativistic (X2C), with density fitting and no counterpoise correction. The functionals are in x2c-TZVPPall with added diffuse functions, and the VV10 and rVV10 terms are evaluated on densities that were converged without them. CCSD(T) is on restricted Hartree–Fock orbitals in x2c-TZVPPall, with a frozen core, and without the empty natural orbitals that MP2 and HSE06 hardly fill. MP2 adds those orbitals and the step to x2c-QZVPPall with diffuse functions, without extrapolating. Whatever the cluster leaves out, such as most of a molecule's binding by dispersion, stays the hybrid's. As a test of the cut, the change from r²SCAN+rVV10 to HSE06-D3(BJ) in the barrier differs by 0.00 eV between cluster and slab, or 0% of that value. In six steps of deposition, ωB97M-V's values on a cluster lay a mean 0.07 eV (6%) from its values on the whole slab in our DFT code, mostly binding more, and 0.19 eV (25%) for one adsorption.", "zero_point_terms": "They are harmonic, from the vibrations of 12 atoms at and around the reacting bonds, with all the others held. DFT's are from central differences of 0.03 Å, which soften the turning of an X–H, so that a free H₂'s or HF's reads up to about 200i cm⁻¹. "}, "known_errors": ["Where 17 saddles from the same search were set against experiments, mostly for small molecules on silicon and metals, r²SCAN+rVV10's energy from the gas was off by 0.38 eV on average (70% of their mean size), and too low in 16. Against seven measured activation energies of eliminations from silanes, halodisilanes and germanes in the gas, r²SCAN+rVV10 with zero-point terms was off by 0.18 eV on average (8%), and missed our mark on the changes between like reactions (0.28 eV off, or about 100% of their mean size). On those molecules ωB97M-V (7%) and CCSD(T) (5%) met our marks. The highest step of one atom's removal didn't predict the measured activation energies of eight whole etches of Si and SiO₂, and missed our mark. Three of those, all by halogens or their atoms, had a stage for which no path to a stable product was found, and the other five were off by 0.8 eV on average (about 80%). These checks, and any counts of repeated searches, are from calculations in our DFT code, another code. The quickest 26 of 28 steps that were searched afresh in both codes had the same sort of outcome, though in one a search found only a part of the path. Their r²SCAN+rVV10 barriers and other energies differed by a mean 0.018 eV (under 2%), and by at most 0.05 eV but for two reaction energies (0.13 and 0.28 eV), whose searches probably found different products. The other 2 weren't compared.", "In a random 44 steps with a whole barrier, a harder search from another seed moved that by a mean 0.04 eV (3%), and lowered no highest saddle by over 0.05 eV, but in two it found only a barrier 0.3 or 0.5 eV (5 or 48%) higher. Of eight with a partial or stray path, it lowered one by 1.05 eV (75% of those barriers' mean). Of 11 with no barrier, it gave a saddle in one. ", "Energies are electronic ones, extrapolated to no smearing, with no zero-point, thermal or entropy terms and no spin–orbit coupling. They hold for this slab and coverage, and the slab's size wasn't varied for this case."], "doubts": ["This is one patch of 1.5 nm² of one glass, whose sites differ from each other and from other patches'. It has strained small rings, and hollows about 5 Å deep. Its CH₃ are crowded, so taking one off can also release strain."], "reacting_bonds": {"mechanism_searched": "The reacting Si atom gains OH, and the O atom from which it parts gains H.", "site_and_mechanism": "directly", "bonds_to_form": ["Si79–O114", "O70–H115"], "bonds_to_break": ["O114–H115", "Si79–O70"]}, "outcome": "One saddle was found on the path.", "values": [{"quantity": "barrier", "definition": "The energy of the saddle less that of the path's start.", "eV": {"r²SCAN+rVV10": 1.46, "CCSD(T) on a cluster": 1.62, "HSE06-D3(BJ)": 1.53, "rev-vdW-DF2": 1.37, "RPBE": 1.57, "ωB97M-V on a cluster": 1.54}, "agreement": "The slab's 3 methods with dispersion span 0.16 eV, or 11% of r²SCAN+rVV10's value.", "zero_point_term_to_add_eV": {"r²SCAN+rVV10": -0.04}}, {"quantity": "saddle's energy from the gas", "definition": "The energy of the saddle less that of the reactants apart. It's negative where the saddle lies below the gas's level.", "eV": {"r²SCAN+rVV10": 1.08, "CCSD(T) on a cluster": 1.29, "HSE06-D3(BJ)": 1.19, "rev-vdW-DF2": 1.03, "RPBE": 1.51, "ωB97M-V on a cluster": 1.2}, "agreement": "The slab's 3 methods with dispersion agree on the sign, and span 0.16 eV, or 15% of r²SCAN+rVV10's value. RPBE, without dispersion, has the same sign as r²SCAN+rVV10.", "zero_point_term_to_add_eV": {"r²SCAN+rVV10": 0.02}}, {"quantity": "reverse barrier", "definition": "The energy of the saddle less that of the path's end.", "eV": {"r²SCAN+rVV10": 0.82, "CCSD(T) on a cluster": 0.92, "HSE06-D3(BJ)": 0.87, "rev-vdW-DF2": 0.76, "RPBE": 1.04, "ωB97M-V on a cluster": 0.86}, "agreement": "The slab's 3 methods with dispersion span 0.11 eV, or 13% of r²SCAN+rVV10's value.", "zero_point_term_to_add_eV": {"r²SCAN+rVV10": -0.07}}, {"quantity": "adsorption energy", "definition": "The energy of the path's start less that of the reactants apart. It's negative where the gas binds, before it reacts. Only places near the reacting sites were searched.", "eV": {"r²SCAN+rVV10": -0.37, "CCSD(T) on a cluster": -0.33, "HSE06-D3(BJ)": -0.35, "rev-vdW-DF2": -0.33, "RPBE": -0.05, "ωB97M-V on a cluster": -0.34}, "agreement": "The slab's 3 methods with dispersion agree on the sign, and span 0.04 eV, or 11% of r²SCAN+rVV10's value. RPBE, without dispersion, has the same sign as r²SCAN+rVV10.", "zero_point_term_to_add_eV": {"r²SCAN+rVV10": 0.06}}, {"quantity": "reaction energy", "definition": "The energy of the path's end less that of the reactants apart. It's negative where the step releases energy. The product is the minimum in which this path ends, and may not be the lowest.", "eV": {"r²SCAN+rVV10": 0.26, "CCSD(T) on a cluster": 0.37, "HSE06-D3(BJ)": 0.32, "rev-vdW-DF2": 0.27, "RPBE": 0.47, "ωB97M-V on a cluster": 0.34}, "agreement": "The slab's 3 methods with dispersion agree on the sign, and span 0.06 eV, or 23% of r²SCAN+rVV10's value. RPBE, without dispersion, has the same sign as r²SCAN+rVV10.", "zero_point_term_to_add_eV": {"r²SCAN+rVV10": 0.09}}, {"quantity": "reaction energy to the lowest product found", "definition": "The same equation's energy, to the lowest product of a separate search over sites and conformers, which a learned potential proposed and DFT relaxed. No path to that product was calculated. This case's series take this value. Its route or site: directly. In it O68 is bonded to H115 and Si62; Si79 is bonded to O80, O114, O70 and C90; O114 is bonded to H116 and Si79; H115 is bonded to O68.", "eV": {"r²SCAN+rVV10": -1.65, "HSE06-D3(BJ)": -1.61, "rev-vdW-DF2": -1.58, "RPBE": -1.46}, "agreement": "The slab's 3 methods with dispersion agree on the sign, and span 0.07 eV, or 4% of r²SCAN+rVV10's value. RPBE, without dispersion, has the same sign as r²SCAN+rVV10."}], "rate_constants": {"about": "log₁₀ of rates in s⁻¹ over one saddle at one site, by harmonic transition-state theory. Each takes its method's energies, and r²SCAN+rVV10's quantum vibrations of the atoms that the zero-point terms cover, with those under 50 cm⁻¹ raised to that. The spread is that of the methods with dispersion. It isn't the whole error, since tunnelling, other paths, anharmonic motion and the other atoms' entropy are left out. None is given where a barrier is too low for the theory, or from a molecule that the method binds by under 3kT. They haven't been checked against measurements, and aren't rates of growth or etching.", "tables": [{"of": "From the gas over the saddle. It's for a free site and an ideal gas at 1 Torr, and holds while adsorbed molecules mostly desorb again. None is given where they would mostly fill the site.", "rates": [{"celsius": 25, "log10_per_second": {"r²SCAN+rVV10": -16.2, "CCSD(T) on a cluster": -19.7, "HSE06-D3(BJ)": -18.0, "rev-vdW-DF2": -15.4, "RPBE": -23.5, "ωB97M-V on a cluster": -18.2}, "spread_in_decades": 4.3}, {"celsius": 250, "log10_per_second": {"r²SCAN+rVV10": -8.4, "CCSD(T) on a cluster": -10.4, "HSE06-D3(BJ)": -9.4, "rev-vdW-DF2": -7.9, "RPBE": -12.5, "ωB97M-V on a cluster": -9.5}, "spread_in_decades": 2.5}, {"celsius": 600, "log10_per_second": {"r²SCAN+rVV10": -4.1, "CCSD(T) on a cluster": -5.3, "HSE06-D3(BJ)": -4.7, "rev-vdW-DF2": -3.8, "RPBE": -6.6, "ωB97M-V on a cluster": -4.8}, "spread_in_decades": 1.5}]}, {"of": "From the path's start over the saddle. The molecule can desorb instead, so this doesn't rank gases by how readily they react.", "rates": [{"celsius": 25, "log10_per_second": {"r²SCAN+rVV10": -12.5, "CCSD(T) on a cluster": -15.2, "HSE06-D3(BJ)": -13.8, "rev-vdW-DF2": -11.0, "RPBE": null, "ωB97M-V on a cluster": -13.9}, "spread_in_decades": 4.2}, {"celsius": 250, "log10_per_second": {"r²SCAN+rVV10": -2.5, "CCSD(T) on a cluster": -4.0, "HSE06-D3(BJ)": -3.2, "rev-vdW-DF2": -1.6, "RPBE": null, "ωB97M-V on a cluster": -3.3}, "spread_in_decades": 2.4}, {"celsius": 600, "log10_per_second": {"r²SCAN+rVV10": 2.8, "CCSD(T) on a cluster": 1.9, "HSE06-D3(BJ)": 2.4, "rev-vdW-DF2": 3.3, "RPBE": null, "ωB97M-V on a cluster": 2.3}, "spread_in_decades": 1.4}]}, {"of": "Backwards from the path's end over the saddle.", "rates": [{"celsius": 25, "log10_per_second": {"r²SCAN+rVV10": 0.0, "CCSD(T) on a cluster": -1.7, "HSE06-D3(BJ)": -0.9, "rev-vdW-DF2": 0.9, "RPBE": -3.8, "ωB97M-V on a cluster": -0.7}, "spread_in_decades": 2.6}, {"celsius": 250, "log10_per_second": {"r²SCAN+rVV10": 5.4, "CCSD(T) on a cluster": 4.5, "HSE06-D3(BJ)": 4.9, "rev-vdW-DF2": 6.0, "RPBE": 3.3, "ωB97M-V on a cluster": 5.0}, "spread_in_decades": 1.5}, {"celsius": 600, "log10_per_second": {"r²SCAN+rVV10": 8.3, "CCSD(T) on a cluster": 7.7, "HSE06-D3(BJ)": 8.0, "rev-vdW-DF2": 8.6, "RPBE": 7.0, "ωB97M-V on a cluster": 8.1}, "spread_in_decades": 0.9}]}]}, "states": {"about": "All of these are r²SCAN+rVV10's, unless a key names another method. An atom's number is its place in the cell, and a bonded neighbour is any atom within about 1.3 times the sum of the covalent radii, which at a saddle can be a mere contact. Energies count from the surface before the step, with any arriving gas far away. An imaginary wavenumber is from DFT's curvature along a direction that the optimiser's model gave, so its size is roughly a lower limit. Stiff vibrations are the harmonic ones above 1300 cm⁻¹, of the atoms around the reacting bonds alone. A slab's gap and edges are those of the whole thin slab at its k-points, surface states and underside included, so they aren't the material's own. Where a molecule has no bound empty level, its LUMO is a state of its box. The dipole is the whole cell's, and is positive where its positive end is on top. Bader's charges are from VASP's smooth valence density, in basins that critic2 found, and in tests lay up to 0.23 e from those of our DFT code (about 6% of Si's, and 10% of H's). ", "in_order": [{"state": "the surface before the step", "is": "a minimum", "lengths_Å": {"Si79–O70": 1.62}, "stiff_vibrations_per_cm": [1447, 1453, 3032, 3105, 3135], "bonded_neighbours_Å": {"O70": "Si79 1.62, Si72 1.65", "Si79": "O70 1.62, O80 1.64, O68 1.67, C90 1.85"}, "bader_charges_e": {"O70": -1.63, "Si79": 3.11}, "gap_eV": {"r²SCAN+rVV10": 6.14, "HSE06-D3(BJ)": 6.96}, "band_edges_from_the_vacuum_eV": {"r²SCAN+rVV10": {"highest_filled": -7.25, "lowest_empty": -1.11}, "HSE06-D3(BJ)": {"highest_filled": -7.94, "lowest_empty": -0.98}}, "dipole_e_Å": 0.11, "angles_deg": {"Si79–O70–Si72": 124}}, {"state": "the arriving gas", "is": "a molecule of H₂O", "lengths_Å": {"O114–H115": 0.96}, "stiff_vibrations_per_cm": [1629, 3778, 3882], "bonded_neighbours_Å": {"O114": "H115 0.96, H116 0.96", "H115": "O114 0.96"}, "bader_charges_e": {"O114": -1.25, "H115": 0.62}, "homo_lumo_gap_eV": {"r²SCAN+rVV10": 7.19, "HSE06-D3(BJ)": 7.95}}, {"state": "the path's start", "is": "a minimum", "energy_eV": -0.37, "lengths_Å": {"Si79–O114": 3.7, "O70–H115": 2.45, "O114–H115": 0.96, "Si79–O70": 1.63}, "stiff_vibrations_per_cm": [1446, 1452, 1653, 3033, 3106, 3138, 3742, 3812], "bonded_neighbours_Å": {"O70": "Si79 1.63, Si72 1.66", "Si79": "O70 1.63, O80 1.65, O68 1.67, C90 1.85", "O114": "H115 0.96, H116 0.96", "H115": "O114 0.96"}, "bader_charges_e": {"O70": -1.63, "Si79": 3.11, "O114": -1.27, "H115": 0.61, "sum over the atoms from the gas": -0.01}, "gap_eV": {"r²SCAN+rVV10": 5.75, "HSE06-D3(BJ)": 6.93}, "dipole_e_Å": -0.13}, {"state": "the saddle", "is": "a saddle", "energy_eV": 1.08, "lengths_Å": {"Si79–O114": 1.86, "O70–H115": 1.08, "O114–H115": 1.41, "Si79–O70": 1.83}, "angles_deg": {"H115–O114–Si79": 74, "O70–Si79–O114": 74, "O114–H115–O70": 127, "Si79–O70–H115": 83}, "imaginary_wavenumber_per_cm": 474, "stiff_vibrations_per_cm": [1447, 1456, 2256, 3016, 3098, 3135, 3814], "bonded_neighbours_Å": {"O70": "H115 1.08, Si72 1.71, Si79 1.83", "Si79": "O80 1.66, O68 1.77, O70 1.83, O114 1.86, C90 1.87", "O114": "H116 0.96, Si79 1.86", "H115": "O70 1.08"}, "bader_charges_e": {"O70": -1.55, "Si79": 3.1, "O114": -1.4, "H115": 0.67, "sum over the atoms from the gas": -0.09}, "gap_eV": {"r²SCAN+rVV10": 6.03, "HSE06-D3(BJ)": 6.88}, "dipole_e_Å": 0.15}, {"state": "the path's end", "is": "a minimum", "energy_eV": 0.26, "lengths_Å": {"Si79–O114": 1.63, "O70–H115": 0.97, "O114–H115": 1.87, "Si79–O70": 3.99}, "stiff_vibrations_per_cm": [1438, 1444, 3025, 3103, 3117, 3658, 3821], "bonded_neighbours_Å": {"O70": "H115 0.97, Si72 1.64", "Si79": "O114 1.63, O80 1.63, O68 1.69, C90 1.84", "O114": "H116 0.96, Si79 1.63", "H115": "O70 0.97"}, "bader_charges_e": {"O70": -1.5, "Si79": 3.11, "O114": -1.48, "H115": 0.68, "sum over the atoms from the gas": -0.12}, "gap_eV": {"r²SCAN+rVV10": 6.01, "HSE06-D3(BJ)": 6.85}, "dipole_e_Å": 0.07}]}, "structures": {"about": "Positions in Å of the reacting groups and the atoms that hold them, with the vacuum along +z. The minima and saddles are r²SCAN+rVV10's. The slab is periodic in its plane, so two bonded atoms may be printed a cell apart.", "the path's start": "O68 11.73 6.20 13.45; O70 9.74 6.98 15.00; Si72 8.57 5.86 14.63; Si79 11.33 6.63 15.01; O80 12.13 8.03 15.40; C90 11.94 5.40 16.24; O114 10.04 9.55 16.88; H115 9.50 9.07 16.24; H116 10.93 9.25 16.66", "the saddle": "O68 11.78 6.28 13.61; O70 9.75 6.96 14.90; Si72 8.59 5.77 14.52; Si79 11.49 6.57 15.34; O80 12.33 7.98 15.54; C90 12.37 5.05 15.98; O114 10.61 6.88 16.95; H115 9.69 7.23 15.94; H116 11.05 7.57 17.46", "the path's end": "O68 11.94 6.09 13.82; O70 8.17 7.10 15.38; Si72 7.82 5.71 14.59; Si79 12.08 6.34 15.48; O80 12.64 7.86 15.71; C90 13.15 5.01 16.17; O114 10.66 6.45 16.28; H115 9.09 7.24 15.62; H116 10.20 5.63 16.46"}, "run_times": ["search for the lowest product with the learned potential PET-MAD and D3(BJ) (116 atoms): 745 s on 16 vCPUs (AMD EPYC).", "search for the step's paths with the learned potential PET-MAD and D3(BJ) (116 atoms): 2,473 s on 16 vCPUs (AMD EPYC).", "starts for a second search with the learned potential PET-MAD and D3(BJ) (116 atoms): 382 s on 8 vCPUs (AMD EPYC).", "searches for saddles and their ends with a learned potential, and not DFT (116 atoms): 51 s on one shared H100.", "single points on a second search's paths with the learned potential PET-MAD and D3(BJ) (116 atoms): 117 s on 4 vCPUs (AMD EPYC).", "first guesses at the step's saddles with the learned potential PET-MAD and D3(BJ) (116 atoms): 475 s on 16 vCPUs (AMD EPYC).", "relaxations with a learned potential, and not DFT (116 atoms): 97 s on one shared H100.", "checks of the proposed structures with the learned potential PET-MAD and D3(BJ) (116 atoms): 22 s on 8 vCPUs (AMD EPYC).", "single points of a molecule or a capped cluster in HSE06-D3(BJ), ωB97M-V, r²SCAN+rVV10, in a triple-zeta basis, in PySCF, 5 runs (3 to 17 atoms): 12 to 199 s each on 8 vCPUs (AMD EPYC).", "CCSD(T) of a molecule or a capped cluster in a triple-zeta basis, with MP2 in a quadruple-zeta one, in PySCF, 2 runs (3 to 14 atoms): 6 to 282 s each on 8 vCPUs (AMD EPYC).", "CCSD(T) of a molecule or a capped cluster in a triple-zeta basis, with MP2 in a quadruple-zeta one, in PySCF, 3 runs (17 atoms): 232 to 269 s each on 16 vCPUs (AMD EPYC)."]}